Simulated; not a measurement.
{"formula": "ZnInAsSe", "space_group": "R3m", "property": "infrared spectrum", "method": {"name": "r²SCAN+rVV10, from the harmonic vibrations at Γ and the Born charges, with the response to a field in r²SCAN", "program": "dft", "known_error": "In our tests of r²SCAN on 200 measured infrared and Raman lines of 41 crystals, half of the frequencies were within 1.6% and nine in ten within 7%, soft ones worst, but no intensity was compared with a measurement."}, "notes": ["By symmetry, the optical modes are 3A1 + 3E, seen in both Raman and infrared spectra.", "Only a few kinds of bond are examined in naming a mode's motion, so it may also stretch others.", "The lines are at their harmonic, transverse frequencies. Stability away from Γ wasn't calculated. Intensities are areas, averaged over directions and for a mole of the formula as it's written. A relative one has the largest as 100. Brackets give the direction of the field that is absorbed. Only the main shares of the kinetic energy are given."], "caution": "Some of these results are doubtful; see the notes after them.", "structure": {"cell": {"a": 4.174, "c": 20.265}, "sites": [["Zn", "3a", 0, 0, 0], ["In", "3a", 0, 0, 0.4972], ["As", "3a", 0, 0, 0.1194], ["Se", "3a", 0, 0, 0.6281]], "relaxed_in": "r²SCAN+rVV10", "starting_structure": "a calculated one from the Alexandria database"}, "values": {"infrared_active_lines": 6, "strongest_line_cm-1": 168, "its_intensity_km_per_mol": 269, "total_intensity_km_per_mol": 777, "highest_polar_longitudinal_frequency_cm-1": 254, "lines": [{"frequency_cm-1": 46, "symmetry": "E (⊥ c)", "relative_intensity": 0, "raman_active": true, "kinetic_energy": "Zn 30%, In 28%, Se 27%"}, {"frequency_cm-1": 162, "symmetry": "A1 (∥ c)", "relative_intensity": 1, "raman_active": true, "kinetic_energy": "Zn 42%, In 28%, As 17%"}, {"frequency_cm-1": 168, "symmetry": "E (⊥ c)", "relative_intensity": 100, "raman_active": true, "kinetic_energy": "Zn 51%, Se 49%", "motion": "stretches Zn–Se"}, {"frequency_cm-1": 192, "symmetry": "A1 (∥ c)", "relative_intensity": 56, "raman_active": true, "kinetic_energy": "Se 63%, In 37%"}, {"frequency_cm-1": 233, "symmetry": "A1 (∥ c)", "relative_intensity": 41, "raman_active": true, "kinetic_energy": "As 61%, Zn 38%", "motion": "stretches Zn–As"}, {"frequency_cm-1": 237, "symmetry": "E (⊥ c)", "relative_intensity": 91, "raman_active": true, "kinetic_energy": "As 62%, In 37%"}]}, "ground_state": {"method": "r²SCAN+rVV10", "program": "dft", "energy_above_hull_meV_per_atom": 49, "magnetic_order": "none"}, "notes_on_the_results": {"notes": ["The second strongest line, at 237 cm⁻¹, is 91% as strong as the strongest, so a small error could make them change places.", "The Born charges, as means over directions and each element's atoms, are 2.08 for Zn, 2.58 for In, −2.23 for As and −2.43 for Se.", "The remaining notes are on the crystal's structure and ground state.", "At its size, the gap in r²SCAN+rVV10 is typically 20 to 40% too narrow, by our tests, and can be under half the real one."]}, "run_times": {"this_property": ["r²SCAN+rVV10 finite-difference Γ-point phonons with their ground state (4 atoms, 392 k-points): 31 s on 16 vCPUs (AMD EPYC).", "r²SCAN DFPT permittivity and Born charges with their ground state (4 atoms, 392 k-points, further k-points of its own for the field's response): 55 s on 16 vCPUs (AMD EPYC).", "Together these used 23 vCPU-minutes."]}}